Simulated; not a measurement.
{"reaction": "GaH2Cl → GaH + HCl", "what": "Reductive elimination of H–Cl from chlorodihydridogallium, in the gas", "about": "Each species is calculated as one uncharged molecule in vacuum, in its lowest form found, whatever its form in a real solid, liquid or vapour. Molecules are chosen to fill series, and some have never been made.", "series": ["Reductive elimination of H–Cl from MH2Cl, in the gas", "Reductive elimination of H–X from GaH2X, in the gas"], "method": {"program": "The DFT code, in Gaussian basis sets, with all electrons and scalar relativity (X2C).", "structures": "Shapes, conformers and spins were searched with the learned potential OrbMol-v2. The lowest few of each spin were then relaxed in PBE0-D3(BJ), which also gave the harmonic vibrations. That used x2c-TZVPPall on C and H, and the energies' basis on other atoms.", "energies": "Single points on those structures, each with a search for lower electronic states, in x2c-TZVPPall (quadruple zeta from K on) with added diffuse functions, and with no counterpoise correction. Open shells are unrestricted, and so is a singlet where that lowers it. Each species has the spin that is lowest in ωB97M-V, which is the main method. ωB97M(2) is a double hybrid.", "CCSD(T)": "On restricted Hartree–Fock orbitals, in x2c-TZVPPall, plus MP2's change on going to x2c-QZVPPall with added diffuse functions. Hf to Hg instead have cc-pwCVTZ-PP and cc-pwCVQZ-PP, with core potentials. The valence is correlated, with any shells just under it, and the rest is frozen. It isn't extrapolated to a complete basis.", "thermal_terms": "An ideal gas at 1 bar, of rigid rotors with PBE0-D3(BJ)'s unscaled harmonic vibrations. The entropy of modes under about 100 cm⁻¹ is damped by Grimme's formula. Only one conformer counts, so entropies and free energies of floppy molecules are rough. All the methods share these terms, and the spin–orbit shift.", "charges_and_bond_orders": "Intrinsic charges and spin populations come from the DFT code's own form of intrinsic atomic orbitals, and bond orders are Wiberg–Mayer indices in similar orbitals.", "spin_orbit_coupling": "Only degenerate radicals' first-order lowering is counted, from their PBE0 orbitals, or for a free atom from the DFT code's built-in PBE atom."}, "check_against_measurements": "This reaction counts as unchecked, as the check had too few cases like it. On 16 measured enthalpies of reductive elimination (of H2, CH4, SiH4 or a halogen, mostly from groups 13 and 14), ωB97M-V is off by a mean of 11 kJ/mol (3.7%), and passes the marks that were set beforehand.", "check_of_the_search": "Of 139 random reactions that were searched again, with 2.5 times the effort and other random starts, 0 of 263 species and 2 of 32 saddles came out over 4 kJ/mol lower. The largest fall in a barrier was 41 kJ/mol (13%). The reaction enthalpies moved by a mean of 0.1 kJ/mol (0.04%). That leaves out 1 whose repeat hadn't ended.", "products_less_reactants": {"enthalpy_at_298_K_kJ_per_mol": {"ωB97M-V": 177.5, "PBE0-D3(BJ)": 186.4, "r²SCAN-D4": 200.8, "ωB97M(2)": 184.1, "CCSD(T)": 175.2}, "agreement": "The 5 values agree on its sign. They span 26 kJ/mol, or 14% of ωB97M-V's.", "its_parts_kJ_per_mol": {"ωB97M-V electronic energy": 182.7, "spin–orbit shift": 0.0, "PBE0-D3(BJ) zero-point energy": -10.7, "heating to 298 K": 5.4}, "PBE0-D3(BJ)_entropy_at_298_K_J_per_mol_K": 122, "ωB97M-V_Gibbs_energy_at_1_bar_kJ_per_mol": {"298 K": 141, "500 K": 116, "700 K": 92}, "D3(BJ)_dispersion's_part_of_PBE0's_value_kJ_per_mol": 3.0}, "barrier": {"path": "One step, in the reactant's spin, in which a hydrogen moves from the centre to the ligand, which leaves. No other mechanism was searched, and one may be faster.", "search": "It's the lowest found in 16 tries with the learned potential OrbMol-v2, refined in PBE0-D3(BJ). It was followed downhill to both sides in PBE0-D3(BJ) too.", "check_against_measurements": "This reaction counts as unchecked, as the check had too few cases like it. A check on 9 measured activation energies (of β-hydride elimination from alkyls of B, Al and Ga, and of the decay of SiH4, Si2H6 and GeH4) missed its marks, as only 5 gave a saddle in PBE0. With ωB97M-V added for such saddles, 9 of the same cases give one, and ωB97M-V is off by a mean of 10 kJ/mol (6.3%), and most on Si2H6, whose saddle lies under its products. Its changes between like molecules are 83% off, and too few are clear for a verdict.", "from_the_separate_reactants_to_the_saddle_without_tunnelling": {"enthalpy_at_298_K_kJ_per_mol": {"ωB97M-V": 225.3, "PBE0-D3(BJ)": 208.4, "r²SCAN-D4": 203.7, "ωB97M(2)": 233.0, "CCSD(T)": 222.5}, "agreement": "The 5 values agree on its sign. They span 29 kJ/mol, or 13% of ωB97M-V's.", "its_parts_kJ_per_mol": {"ωB97M-V electronic energy": 234.4, "spin–orbit shift": 0.0, "PBE0-D3(BJ) zero-point energy": -9.4, "heating to 298 K": 0.3}, "PBE0-D3(BJ)_entropy_at_298_K_J_per_mol_K": 11, "ωB97M-V_Gibbs_energy_at_1_bar_kJ_per_mol": {"298 K": 222, "500 K": 220, "700 K": 218}, "D3(BJ)_dispersion's_part_of_PBE0's_value_kJ_per_mol": -0.1}, "saddle_in_PBE0-D3(BJ)": {"imaginary_wavenumber_cm⁻¹": 922, "breaking": [{"bond": "Ga–H", "length_Å": 1.649, "order": 0.64}, {"bond": "Ga–Cl", "length_Å": 2.599, "order": 0.68}], "forming": [{"bond": "Cl–H", "length_Å": 1.653, "order": 0.32}], "moving_hydrogen's_intrinsic_charge_e": 0.1, "centre's_intrinsic_charge_e": 0.39, "atoms_Å": "Ga 0.000 0.000 0.000; H 0.052 -1.601 0.391; H -0.289 1.450 0.541; Cl -0.374 -1.632 1.988"}}, "rates": {"method": "Transition-state theory for this one path, with no tunnelling or recrossing. It's capped where the step or its reverse would outrun the collisions of hard spheres 5 Å across. It's the forward rate alone, in the high-pressure limit, so a small molecule at a reactor's pressure can be far slower, and a surface far faster. The rates aren't checked against measurements, and an error of 10 kJ/mol changes one 8-fold at 300 °C. The methods share their entropies, whose error can be tenfold too, and isn't in the spread.", "200 °C": {"log10_of_the_rate_per_s": {"ωB97M-V": -11.3, "PBE0-D3(BJ)": -9.5, "r²SCAN-D4": -8.9, "ωB97M(2)": -12.2, "CCSD(T)": -11.0}, "spread_across_methods_in_powers_of_ten": 3.2, "in_ωB97M-V": {"set_by": "the saddle", "ΔH_kJ_per_mol": 225, "log10_of_the_prefactor_of_exp(−ΔH/RT)_per_s": 13.5}}, "300 °C": {"log10_of_the_rate_per_s": {"ωB97M-V": -6.9, "PBE0-D3(BJ)": -5.4, "r²SCAN-D4": -4.9, "ωB97M(2)": -7.6, "CCSD(T)": -6.7}, "spread_across_methods_in_powers_of_ten": 2.7, "in_ωB97M-V": {"set_by": "the saddle", "ΔH_kJ_per_mol": 224, "log10_of_the_prefactor_of_exp(−ΔH/RT)_per_s": 13.5}}, "400 °C": {"log10_of_the_rate_per_s": {"ωB97M-V": -3.8, "PBE0-D3(BJ)": -2.5, "r²SCAN-D4": -2.1, "ωB97M(2)": -4.4, "CCSD(T)": -3.6}, "spread_across_methods_in_powers_of_ten": 2.3, "in_ωB97M-V": {"set_by": "the saddle", "ΔH_kJ_per_mol": 224, "log10_of_the_prefactor_of_exp(−ΔH/RT)_per_s": 13.6}}}, "species": [{"species": "GaH2Cl", "name": "chlorodihydridogallium", "formula": "H2ClGa", "spin": "singlet", "starts_relaxed": {"by the learned potential": 16, "by DFT, until clearly higher": 3}, "in_PBE0-D3(BJ)": {"bonds_to_the_centre": [{"ligand": "H", "count": 2, "distances_Å": {"Ga–H": 1.54}, "bond_order": 0.92, "relaxed_force_constant_N_per_m": 241, "ligand's_intrinsic_charge_e": -0.15}, {"ligand": "Cl", "count": 1, "distances_Å": {"Ga–Cl": 2.142}, "bond_order": 1.0, "relaxed_force_constant_N_per_m": 233, "ligand's_intrinsic_charge_e": -0.34}], "angles_degrees": {"Cl–Ga–H": [115], "H–Ga–H": [130]}, "centre's_charge_e": {"intrinsic": 0.64, "Bader": 1.31}, "dipole_moment_D": 2.05, "highest_filled_level_eV": -8.45, "orbital_gap_eV": 6.61, "zero_point_energy_kJ_per_mol": 38.0, "entropy_at_298_K_J_per_mol_K": 264, "strongest_harmonic_infrared_bands_[cm⁻¹,km/mol]": [[410, 69], [623, 80], [736, 139], [2035, 56], [2045, 180]], "atoms_Å": "Ga 0.000 0.000 0.000; H 0.385 -1.043 -1.066; H -0.061 1.537 -0.085; Cl -0.537 -0.818 1.906"}}, {"species": "GaH", "name": "gallium monohydride", "formula": "HGa", "spin": "singlet", "spins_tried": ["singlet", "triplet"], "starts_relaxed": {"by the learned potential": 14, "by DFT, until clearly higher": 2}, "in_PBE0-D3(BJ)": {"bonds_to_the_centre": [{"ligand": "H", "count": 1, "distances_Å": {"Ga–H": 1.674}, "bond_order": 0.96, "relaxed_force_constant_N_per_m": 145, "ligand's_intrinsic_charge_e": -0.2}], "centre's_charge_e": {"intrinsic": 0.2, "Bader": 0.51}, "dipole_moment_D": 0.47, "highest_filled_level_eV": -5.97, "orbital_gap_eV": 4.27, "zero_point_energy_kJ_per_mol": 9.4, "entropy_at_298_K_J_per_mol_K": 200, "strongest_harmonic_infrared_bands_[cm⁻¹,km/mol]": [[1572, 852]], "atoms_Å": "Ga 0.000 0.000 0.000; H -1.279 0.527 0.943"}}, {"species": "HCl", "name": "hydrogen chloride", "formula": "HCl", "smiles": "Cl", "spin": "singlet"}], "run_times": ["search over shapes, conformers and spins, with the learned potential OrbMol-v2, 3 runs (2 to 4 atoms): 9 to 13 s each on 4 vCPUs (AMD EPYC, Intel Xeon).", "PBE0-D3(BJ) relaxations and vibrations, in the DFT code, 3 runs (2 to 4 atoms): 4 to 51 s each on 4 vCPUs (AMD EPYC).", "single points in four functionals, with PBE0's charges and bond orders, in the DFT code, 4 runs (2 to 4 atoms): 8 to 36 s each on 4 vCPUs (AMD EPYC).", "CCSD(T) in a triple-zeta basis, and MP2 in a quadruple-zeta one, in the DFT code, 4 runs (2 to 4 atoms): 3 to 12 s each on 4 vCPUs (AMD EPYC).", "search for the saddle point, with the learned potential OrbMol-v2 (4 atoms): 38 s on 4 vCPUs (AMD EPYC).", "PBE0-D3(BJ) saddle search and vibrations, in the DFT code (4 atoms): 88 s on 4 vCPUs (AMD EPYC)."]}